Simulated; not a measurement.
{"formula": "Ta6VRu5", "space_group": "Cmmm", "property": "Mössbauer parameters", "of": {"nucleus": "99Ru"}, "method": {"name": "r²SCAN", "program": "dft", "known_error": "In our tests its isomer shifts missed 11 measured ones by 0.06 mm/s on average, of a range of 1.9."}, "notes": ["The parameters are for atoms at rest. Velocities are for the γ ray of 89.4 keV. The coupling is eQVzz, for the excited level's tabulated quadrupole moment Q of +231 mb (Stone, IAEA, INDC(NDS)-0833, 2021). A site's number counts its element's sites in the structure's order.", "The hyperfine field rests on the calculated magnetic order, leaves out its orbital and dipolar parts, which can be as large, and isn't given as a value. In our tests on two oxides, with parallel spins, it was 0.9 and 2.9 times the measured one.", "The isomer shift is against Ru metal, from the density at the nucleus by a straight line that is fitted to the measured shifts of 11 sites. Four of those are complex ions, which we calculated in salts of our own choice. We haven't compared this nucleus's calculated couplings with measured ones.", "Spin–orbit coupling is left out, which can move the gradients at and beside Ta. In our tests it moved some heavy elements' by next to nothing, and Bi's in Bi₂Se₃ by over half.", "The gradients are those of the magnetic state, whose order, uneven filling of the orbitals or slight distortion can give a site a gradient or an asymmetry that the structure's symmetry forbids."], "caution": "The crystal's structure or ground state is in some doubt; see the notes after the results.", "values": {"sites": {"Ru1": {"isomer_shift_mm_per_s": 0.04, "quadrupole_coupling_mm_per_s": -0.57, "Vzz_1e21_V_per_m2": -7.38, "asymmetry": 0.07, "Vzz_axis": "along c", "contact_hyperfine_field_T": null}, "Ru2": {"isomer_shift_mm_per_s": 0.07, "quadrupole_coupling_mm_per_s": 0.34, "Vzz_1e21_V_per_m2": 4.33, "asymmetry": 0.08, "Vzz_axis": "along c", "contact_hyperfine_field_T": null}, "Ru3": {"isomer_shift_mm_per_s": -0.08, "quadrupole_coupling_mm_per_s": 0.05, "Vzz_1e21_V_per_m2": 0.7, "asymmetry": 0.44, "Vzz_axis": "along c", "contact_hyperfine_field_T": null}}, "mean_isomer_shift_mm_per_s": 0.01}, "structure": {"cell": {"a": 4.425, "b": 13.309, "c": 6.36}, "sites": [["Ta", "4k", 0, 0, 0.2443], ["Ta", "8n", 0, 0.3368, 0.2461], ["V", "2b", 0.5, 0, 0], ["Ru", "2c", 0.5, 0, 0.5], ["Ru", "4i", 0, 0.1694, 0], ["Ru", "4j", 0, 0.168, 0.5]], "relaxed_in": "r²SCAN", "starting_structure": "a calculated one from the Alexandria database"}, "ground_state": {"method": "r²SCAN", "program": "dft", "energy_above_hull_meV_per_atom": 25, "magnetic_order": "ferromagnetic", "kind_of_order_is_decided_in_this_method": false}, "notes_on_the_results": {"notes": ["At Ru1 the calculation gives a contact hyperfine field of +1.5 T, counted as positive along the crystal's net spin moment.", "At Ru2 the calculation gives a contact hyperfine field of +2.3 T, counted as positive along the crystal's net spin moment.", "At Ru3, a coarser mesh of k-points changes the quadrupole coupling by 0.01 mm/s.", "At Ru3 the calculation gives a contact hyperfine field of −0.6 T, counted as positive along the crystal's net spin moment.", "By Löwdin's projections, Ru1's d orbitals hold 7.31 electrons, and dxy + dx²−y² − (dxz + dyz)/2 − dz² is 0.00, with z along the axis of Vzz; Ru2's d orbitals hold 7.30 electrons, and dxy + dx²−y² − (dxz + dyz)/2 − dz² is −0.03, with z along the axis of Vzz; Ru3's d orbitals hold 7.37 electrons, and dxy + dx²−y² − (dxz + dyz)/2 − dz² is −0.01, with z along the axis of Vzz. These counts move charge from anions to cations, so they compare only between sites with like neighbours, and to about 0.03 electron. A positive imbalance makes Vzz more positive, but uneven p orbitals, which aren't counted, often outweigh it.", "The remaining notes are on the crystal's structure and ground state.", "The magnetic order is undecided, since the lowest states are too close to rank with confidence. DFT often gives a metal weak moments that the real one lacks, so this one's may not be real."]}, "run_times": {"this_property": ["r²SCAN single point with electric field gradients, 2 runs (12 atoms, spin-polarised): 56 s (480 k-points) and 94 s (1,050 k-points) on 16 vCPUs (AMD EPYC).", "r²SCAN single point (12 atoms, 480 k-points, spin-polarised): 82 s on 16 vCPUs (AMD EPYC).", "Together these used 62 vCPU-minutes."]}}